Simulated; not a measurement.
{"formula": "Ce2PrNd3N6", "space_group": "C2/m", "property": "band gap", "method": {"name": "HSE06, without phonons or spin–orbit coupling", "program": "our DFT code", "known_error": "In our tests HSE06 left no gap in two magnets that are measured to have one of about 1 eV or more."}, "notes": ["The calculation keeps the crystal's symmetry, so it could miss a gap that needs orbitals or charges to order, or atoms to pair.", "The remaining notes are on the crystal's structure and ground state.", "Pr and Nd are calculated as trivalent, with their 4f electrons held in the core, so those moments and levels are left out. Their PAW files are pslibrary's, regenerated with an added f projector that was set by agreement with VASP.", "r²SCAN leaves the 4f electron of trivalent Ce at the Fermi level, which can make an insulator a metal. A partly filled 4f shell has several states in r²SCAN, and a calculation can end in one that is up to 0.1 eV per atom above the lowest.", "r²SCAN can give a metal moments that are too large, or that the real one lacks, and can choose the wrong order."], "caution": "The crystal's structure or ground state is in some doubt; see the notes after the results.", "structure": {"cell": {"a": 6.283, "b": 10.88, "c": 6.283, "beta": 109.49}, "sites": [["Ce", "4g", 0, 0.3333, 0], ["Pr", "2a", 0, 0, 0], ["Nd", "2d", 0, 0.5, 0.5], ["Nd", "4h", 0, 0.1672, 0.5], ["N", "4i", 0.2631, 0, 0.7574], ["N", "8j", 0.2473, 0.3281, 0.7572]], "relaxed_in": "r²SCAN", "starting_structure": "a calculated one from the Alexandria database"}, "values": {"band_gap_eV": 0.0, "sizes_of_the_largest_moments_within_atomic_spheres_μB": {"Ce": 0.72}}, "ground_state": {"method": "r²SCAN", "program": "our DFT code", "energy_above_hull_meV_per_atom": 1, "band_gap_eV": 0.0, "magnetic_order_without_the_4f_moments_of_Pr_and_Nd": "antiferromagnetic", "kind_of_order_is_decided_in_this_method": false}, "notes_on_the_results": {"notes": ["The remaining notes are on the crystal's structure and ground state.", "The magnetic order is undecided, since the lowest states are too close to rank with confidence."]}, "run_times": {"this_property": ["Our DFT code, HSE06 single point with band energies, 2 runs (24 atoms, 45 k-points, bands at 11 k-points, spin-polarised): 2.4 to 6.7 h each on 32 vCPUs.", "Our DFT code, PBEsol+U single point, 2 runs (24 atoms, 9 k-points, spin-polarised): 10 to 91 s each on 4 vCPUs (AMD EPYC).", "Our DFT code, PBEsol+U search for the lowest filling of the orbitals (24 atoms, 9 k-points, spin-polarised, light settings): 77 s on 4 vCPUs (AMD EPYC).", "Together these used 292 vCPU-hours."]}}